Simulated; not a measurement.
{"formula": "Ge2SeS", "space_group": "Pmc2_1", "property": "quasiparticle band gap", "method": {"name": "G₀W₀ from r²SCAN, without phonons or spin–orbit coupling, but for the values that name the coupling", "program": "dft", "known_error": "In our tests on 44 semiconductors without heavy atoms, none an oxide, G₀W₀ from r²SCAN missed the measured band gap by 0.15 eV on average, and was more often too wide."}, "notes": ["For the gap with spin–orbit coupling, each band edge is moved as the coupling moves it in r²SCAN.", "The DFT code gives the quasiparticle levels, and our own scripts extrapolate them in plane waves and k-points and interpolate them onto a denser mesh of k-points.", "Coordinates of k are in the reciprocal axes of the conventional cell."], "values": {"band_gap_eV": 1.73, "gap_type": "indirect, but nearly direct", "valence_top_at": "Γ", "conduction_bottom_at": "near k = (0.5, 0.11, 0)", "least_direct_gap_eV": 1.74, "least_direct_gap_at": "Γ", "numerical_error_eV": 0.06, "quasiparticle_weight_at_valence_top": 0.76, "quasiparticle_weight_at_conduction_bottom": 0.79, "gap_between_the_same_states_in_r²SCAN_eV": 1.3, "gap_between_the_same_states_with_bare_exchange_eV": 6.2, "band_gap_with_spin_orbit_eV": 1.71, "least_direct_gap_with_spin_orbit_eV": 1.73}, "measured": ["Measured on Ge2SeS (alloy, Pnma): band gap 1.28 eV (optical absorption).", "Measured on Ge2SeS (alloy, Pnma): band gap 1.38 eV (polarised absorption and photoreflectance).", "Measured on Ge2SeS (alloy, Pnma): smallest direct gap 1.38 eV (polarised absorption and photoreflectance)."], "structure": {"cell": {"a": 3.703, "b": 4.499, "c": 10.748}, "sites": [["Ge", "2a", 0, 0.1086, 0], ["Ge", "2b", 0.5, 0.3558, 0.2485], ["Se", "2a", 0, 0.2617, 0.7685], ["S", "2b", 0.5, 0.2392, 0.4682]], "relaxed_in": "r²SCAN+rVV10", "starting_structure": "a calculated one from the Materials Project"}, "ground_state": {"method": "r²SCAN+rVV10", "program": "dft", "energy_above_hull_meV_per_atom": 31, "band_gap_eV": 1.24, "magnetic_order": "none"}, "notes_on_the_results": {"notes": ["G₀W₀ starts from r²SCAN without rVV10, whose gap on this structure is 1.26 eV.", "Other k-points, in another valley or along a flat band, lie so near an edge in energy that whether the gap is direct is too close to tell. Taken at face value, the valence band is about as high at the zone-boundary point k = (0, 0.5, 0) as at Γ, and the conduction band is 0.02 eV higher at Γ than at a point near k = (0.5, 0.11, 0).", "In r²SCAN+rVV10 the conduction-band bottom is at Γ, where G₀W₀'s band is too near its own bottom to tell which is lower.", "On 108 k-points, with the screening and the empty bands cut off at 100 eV, G₀W₀'s gap is an unconverged 1.58 eV. Extrapolating the mesh, from 64 and 108 points, changes that by −0.01 eV. Extrapolating the basis, by runs with harder PAW files and cutoffs of up to 260 eV on a coarser mesh, and by a remainder that is fitted to higher cutoffs in small cells, changes it by +0.17 eV. An edge lies between the mesh's points, where the correction is interpolated. The numerical error is about ±0.06 eV, mostly from the basis.", "Spin–orbit coupling changes r²SCAN's gap by under 0.02 eV."]}, "run_times": {"this_property": ["G₀W₀@r²SCAN quasiparticle energies with their ground state, 3 runs (8 atoms): from 29 s (64 k-points, 457 bands, 100 eV screening cutoff) to 60 s (6 k-points, 1,755 bands, 260 eV screening cutoff) on 16 vCPUs (AMD EPYC), summing to 2.3 min.", "G₀W₀@r²SCAN quasiparticle energies with their ground state, 3 runs (8 atoms, 6 k-points): from 17 s (457 bands, 100 eV screening cutoff) to 83 s (912 bands, 165 eV screening cutoff) on 4 vCPUs (AMD EPYC), summing to 2.3 min.", "r²SCAN+rVV10 single point with band energies, 2 runs (8 atoms, 60 k-points): 10 s (bands at 1 k-point) and 11 s (bands at 38 k-points) on 4 vCPUs (Intel Xeon).", "r²SCAN single point, 2 runs (8 atoms): 10 s (60 k-points) and 10 s (210 k-points) on 4 vCPUs (Intel Xeon 6975P-C).", "r²SCAN single point with band energies, 5 runs (8 atoms, 60 k-points): from 6 s (bands at 10 k-points) to 17 s (bands at 84 k-points) on 4 vCPUs, summing to 45 s.", "r²SCAN+SOC single point with band energies (8 atoms, 60 k-points, with a search for the band edges over many further k-points): 26 s on 4 vCPUs (AMD EPYC 9R45).", "Together these used 53 vCPU-minutes."]}}